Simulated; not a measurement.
{"formula": "VW2Cr", "space_group": "P4/mmm", "property": "relaxed structure and formation energy", "method": {"name": "r²SCAN", "program": "dft", "known_error": "On alloys and other crystals with few anions or none in our tests, it missed measured formation enthalpies by 0.05 eV per atom and volumes by 1.5% on average. Its competing phases and elements may have used any of our builds. Put on one zero, their energies agreed within 0.13 meV per atom in nine of ten, but about one magnetic run in fifty ended in another state."}, "notes": ["A learned potential took the relaxation's first steps, and DFT finished it. No distortion of lower symmetry was looked for, except any that an order of spins or orbitals brings, so the crystal may be unstable against one.", "The values with spin–orbit coupling rest on a further run, with no atom moved. All the others leave it out.", "The hull is built from a list of measured and predicted phases of these elements, in the same method. Most of those were relaxed by a learned potential and then loosely by DFT, which in a few left the potential's cell as it was.", "In our tests the cohesive energies of 22 transition metals missed by 0.4 eV per atom on average, and a compound carries its elements' errors in proportion.", "The states at the Fermi level are averaged over about 0.1 eV.", "The formation energy is relative to bcc V, bcc W and antiferromagnetic bcc Cr.", "Our list of phases has no other structure of this formula, so none was compared.", "r²SCAN puts the magnetic metals Cr, Fe and Co too low in energy beside many of their compounds, so one that has been made can seem unstable, most of all where that element is among its competing phases. In our tests, the formation energies of CoSb, Co₂P, Zr₂Co, HfCo₂, FeGe, FeSi and Cr₃Si lay about 0.1 to 0.2 eV per atom above measured ones, but those of Pt's alloys with Cr or Fe (CrPt₃, FePt, FePt₃ and Fe₃Pt) lay about as far below."], "values": {"formation_energy_eV_per_atom": 0.013, "energy_above_hull_meV_per_atom": 85, "cohesive_energy_eV_per_atom": 6.01, "band_gap_eV": 0.0, "states_at_fermi_level_per_eV_per_atom": 0.45, "unenhanced_sommerfeld_coefficient_mJ_per_K2_per_mol_of_atoms": 1.06, "density_g_per_cm3": 13.92, "volume_Å3_per_atom": 14.03, "magnetic_order": "none", "formation_energy_with_spin_orbit_eV_per_atom": 0.02, "band_gap_with_spin_orbit_eV": 0.0, "states_at_fermi_level_with_spin_orbit_per_eV_per_atom": 0.46, "dimensions_of_bonding": 3, "is_polar": false, "nearest_neighbours_Å": {"W–Cr": 2.62, "V–W": 2.65}, "neighbours": {"V": "8 W at 2.65 Å, 4 V at 3.04 Å and 2 Cr at 3.04 Å", "W": "4 Cr at 2.62 Å, 4 V at 2.65 Å and 6 W (1 at 2.99, 4 at 3.04 and 1 at 3.09 Å)", "Cr": "8 W at 2.62 Å, 4 Cr at 3.04 Å and 2 V at 3.04 Å"}, "lowest_mixture_of_other_formulas": [{"formula": "VW2", "space_group": "I4/mmm", "share_of_atoms": 0.75, "formation_energy_eV_per_atom": -0.096, "structure_is_from": "OQMD"}, {"formula": "Cr", "share_of_atoms": 0.25}], "energy_above_that_mixture_meV_per_atom": 85}, "structure": {"cell": {"a": 3.037, "c": 6.084}, "sites": [["V", "1a", 0, 0, 0], ["W", "2h", 0.5, 0.5, 0.2542], ["Cr", "1b", 0, 0, 0.5]], "relaxed_in": "r²SCAN", "before_relaxation": {"source": "a calculated one from the Alexandria database", "space_group": "P4/mmm", "cell": {"a": 3.056, "c": 6.125}, "sites": [["V", "1a", 0, 0, 0], ["W", "2h", 0.5, 0.5, 0.254], ["Cr", "1b", 0, 0, 0.5]]}}, "notes_on_the_results": {"notes": ["No lower state came from starting with parallel or opposed spins."]}, "run_times": {"relaxation_and_ground_state": ["The learned potential PET-OMat, first guess at the structure, which DFT may not use (4 atoms): 9 s on 4 vCPUs (AMD EPYC).", "r²SCAN single point, 24 runs: from 6 s (4 atoms, 512 k-points, light settings) to 53 s (16 atoms, 128 k-points, spin-polarised, light settings) on 4 vCPUs (Intel Xeon), summing to 7.2 min.", "r²SCAN relaxation (4 atoms, 648 k-points, 5 steps): 9 s on 4 vCPUs (Intel Xeon).", "r²SCAN relaxation (4 atoms, 3,872 k-points, 4 steps): 6 s on 16 vCPUs (AMD EPYC).", "r²SCAN single point with band energies (4 atoms, 810 k-points, bands at 337 k-points): 11 s on 4 vCPUs (Intel Xeon).", "r²SCAN single point with density of states (4 atoms, 2,744 k-points): 16 s on 4 vCPUs (Intel Xeon).", "r²SCAN+SOC single point with density of states (4 atoms, 2,744 k-points): 20 s on 16 vCPUs (Intel Xeon).", "Together these used 39 vCPU-minutes."]}}